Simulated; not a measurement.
{"formula": "Rb2SrU2S7", "space_group": "I4/mmm", "property": "relaxed structure and formation energy", "method": {"name": "r²SCAN+rVV10", "program": "dft", "known_error": "On compounds of Pa to Cm in our tests, with or without rVV10, it missed over 50 measured formation enthalpies by 0.07 to 0.08 eV per atom and 147 volumes by 2.2% on average. Its competing phases and elements may have used any of our builds. Put on one zero, their energies agreed within 0.13 meV per atom in nine of ten, but about one magnetic run in fifty ended in another state."}, "notes": ["A learned potential took the relaxation's first steps, and DFT finished it. No distortion of lower symmetry was looked for, except any that an order of spins or orbitals brings, so the crystal may be unstable against one.", "The values with spin–orbit coupling rest on a further run, with no atom moved and the spins started along c. All the others leave it out. With Pa to Cm we haven't tested the coupling's effect on the formation energy against measurement, and it can differ much between functionals and between programs.", "The hull is built from a list of measured and predicted phases of these elements, in the same method. Most of those were relaxed by a learned potential and then loosely by DFT, which in a few left the potential's cell as it was.", "In our tests the cohesive energies of Th to Cm missed by up to 1 eV per atom.", "A label such as S1 counts that element's sites, in the structure's order.", "The formation energy is relative to bcc Rb, fcc Sr (ferromagnetic in r²SCAN+rVV10, unlike the real metal; the moments lower that metal by about 8 meV per Sr atom), α-U and orthorhombic S₈.", "Our list of phases has no other structure of this formula, so none was compared.", "A partly filled 5f shell has several states in r²SCAN, and a calculation can end in one that is up to 0.1 eV per atom above the lowest, with another gap and another ranking of the magnetic orders.", "The moments on uranium are the spins alone, without the orbital moment, which opposes the spin and is usually as large or larger. The real moments on uranium, and their order, may be quite different, or they may vanish.", "Uranium has no stable isotope, so this crystal is radioactive.", "Its gap is called direct or indirect in the zone of the magnetic cell, which is twice as large as the crystal's primitive cell and folds its bands. r²SCAN puts the filled 5f levels of uranium too high and the empty ones too low, so the real gap may be much wider than r²SCAN's.", "With spin–orbit coupling a gap in r²SCAN+rVV10 is usually too narrow, so it needn't be nearer the real one than the gap without.", "r²SCAN+rVV10 can choose the wrong magnetic order, or give one to a crystal that really has none."], "caution": "Some of these results are doubtful; see the notes after them.", "structure": {"cell": {"a": 5.185, "c": 26.44}, "sites": [["Rb", "4e", 0, 0, 0.1842], ["Sr", "2a", 0, 0, 0], ["U", "4e", 0, 0, 0.4025], ["S", "2b", 0, 0, 0.5], ["S", "4e", 0, 0, 0.3097], ["S", "8g", 0, 0.5, 0.0853]], "relaxed_in": "r²SCAN+rVV10", "before_relaxation": {"source": "a calculated one from the Alexandria database", "space_group": "I4/mmm", "cell": {"a": 5.216, "c": 26.922}, "sites": [["Rb", "4e", 0, 0, 0.1856], ["Sr", "2a", 0, 0, 0], ["U", "4e", 0, 0, 0.4039], ["S", "2b", 0, 0, 0.5], ["S", "4e", 0, 0, 0.3122], ["S", "8g", 0, 0.5, 0.0845]]}}, "values": {"formation_energy_eV_per_atom": -1.708, "energy_above_hull_meV_per_atom": 69, "cohesive_energy_eV_per_atom": 4.8, "band_gap_eV": 1.16, "gap_is_direct": false, "least_direct_gap_eV": 1.19, "density_g_per_cm3": 4.48, "volume_Å3_per_atom": 29.62, "magnetic_order": "antiferromagnetic", "kind_of_order_is_decided_in_this_method": false, "net_moment_μB_per_formula_unit": 0.0, "formation_energy_with_spin_orbit_eV_per_atom": -1.722, "band_gap_with_spin_orbit_eV": 0.85, "dimensions_of_bonding": 3, "is_polar": false, "nearest_neighbours_Å": {"U–S": 2.45, "Rb–S": 3.32, "Sr–S": 3.44}, "neighbours": {"Rb": "9 S (1 at 3.32, 4 at 3.67 and 4 at 3.68 Å)", "Sr": "12 S (8 at 3.44 and 4 at 3.67 Å) [SrS₁₂ cuboctahedron]", "U": "6 S (1 at 2.45, 1 at 2.58 and 4 at 2.61 Å) [US₆ octahedron, angles 83 to 97°]", "S1": "2 U at 2.58 Å (180° apart) and 4 Sr at 3.67 Å", "S2": "1 U at 2.45 Å and 5 Rb (1 at 3.32 and 4 at 3.67 Å)", "S3": "2 U at 2.61 Å (166° apart), 2 Sr at 3.44 Å and 2 Rb at 3.68 Å"}, "lowest_mixture_of_other_formulas": [{"formula": "RbUS3", "space_group": "Pm-3m", "share_of_atoms": 0.833, "formation_energy_eV_per_atom": -1.635, "structure_is_from": "Alexandria"}, {"formula": "SrS", "space_group": "Fm-3m", "share_of_atoms": 0.167, "formation_energy_eV_per_atom": -2.489, "structure_is_from": "the Materials Project"}], "energy_above_that_mixture_meV_per_atom": 69}, "notes_on_the_results": {"notes": ["Through its 12 S, Sr shares faces with 4 Sr and 8 U, and corners with 4 Sr. Through its 6 S, U shares faces with 4 Sr, and corners with 5 U (U–S–U 166 to 180°). That count leaves out Rb.", "Its orders lie further apart than couplings of spins could put them, mostly by their fillings of the 5f orbitals, so the order is in doubt."]}, "run_times": {"relaxation_and_ground_state": ["The learned potential PET-OMat, first guess at the structure, which DFT may not use (12 atoms): 8 s on 4 vCPUs (AMD EPYC).", "r²SCAN+rVV10 single point, 4 runs (12 atoms): from 26 s (100 k-points, light settings) to 2.5 min (25 k-points, spin-polarised) on 4 vCPUs (Intel Xeon), summing to 5.4 min.", "r²SCAN+rVV10 single point, 6 runs (spin-polarised): from 28 s (12 atoms, 128 k-points, light settings) to 77 s (24 atoms, 100 k-points, light settings) on 16 vCPUs (Intel Xeon), summing to 4.6 min.", "r²SCAN+rVV10 relaxation, 3 runs (spin-polarised): from 74 s (24 atoms, 15 k-points, 5 steps) to 2.2 min (12 atoms, 100 k-points, 6 steps) on 16 vCPUs (Intel Xeon), summing to 5.3 min.", "r²SCAN+rVV10 single point (12 atoms, 100 k-points, spin-polarised, light settings): 51 s on 4 vCPUs (Intel Xeon).", "r²SCAN+rVV10 single point, 5 runs (24 atoms, spin-polarised): from 21 s (64 k-points, light settings) to 51 s (100 k-points, light settings) on 16 vCPUs (Intel Xeon), summing to 2.9 min.", "r²SCAN+rVV10 single point with band energies, 4 runs (24 atoms, spin-polarised): from 21 s (15 k-points, bands at 13 k-points) to 44 s (75 k-points, bands at 27 k-points) on 16 vCPUs (Intel Xeon), summing to 2.0 min.", "r²SCAN+rVV10+SOC single point with band energies, 2 runs (24 atoms, 15 k-points): 43 s (bands at 13 k-points) and 46 s (with a search for the band edges over many further k-points) on 16 vCPUs (Intel Xeon).", "Together these used 4.8 vCPU-hours."]}}